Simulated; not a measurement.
{"formula": "RbTlO2", "space_group": "R-3m", "property": "Seebeck coefficient against doping and temperature", "of": {"carriers": "electrons"}, "method": {"name": "Boltzmann equation at a constant relaxation time, on r²SCAN's bands with spin–orbit coupling", "program": "The DFT code and BoltzTraP2 26.3.1", "known_error": "In our only tests with gaps over 1 eV in r²SCAN, on three oxides and TiCoSb, whose gaps reach 2.2 eV, it fell short of all 14 measured coefficients, typically by a third."}, "notes": ["BoltzTraP2 interpolated the bands from 307 k-points that symmetry leaves distinct, and misses further points near the edges by about 1 meV.", "Each mass is that of one parabolic band with as many electrons and the same conductivity or Seebeck coefficient.", "The values without an axis are for grains of all orientations side by side.", "While one sign of carrier conducts, the coefficient depends on how the relaxation time changes with energy, and not on its length. The second set of values has scattering in proportion to the density of states, which in doped crystals missed measurements by more, nearly always falling short, and sometimes had the wrong sign.", "The highest power factor is sought among the dopings of 10¹⁷ to 10²¹ per cm³ that give the coefficient the carriers' own sign, and leave the Fermi level within 0.5 eV of the gap.", "Doping only moves the Fermi level in the static crystal's bands, which is crude at 10²¹ per cm³. Phonon drag and polarons are left out, and whether the crystal can be so doped or so heated isn't calculated.", "The remaining notes are on the crystal's structure and ground state.", "The gap in r²SCAN is typically 20 to 30% too narrow, by our tests."], "caution": "Some of these results are doubtful; see the notes after them.", "structure": {"cell": {"a": 3.484, "c": 19.192}, "sites": [["Rb", "3a", 0, 0, 0], ["Tl", "3b", 0, 0, 0.5], ["O", "6c", 0, 0, 0.2281]], "relaxed_in": "r²SCAN", "starting_structure": "a calculated one from the Materials Project"}, "values": {"net_doping_per_cm3": [1e+18, 1e+19, 1e+20, 1e+21], "seebeck_coefficient_microvolt_per_K": {"300 K": [-344, -161, -46, null], "600 K": [-435, -243, -88, null], "900 K": [-489, -295, -125, null]}, "seebeck_coefficient_with_scattering_by_density_of_states_microvolt_per_K": {"300 K": [-293, -119, -23, null], "600 K": [-382, -192, -49, null], "900 K": [-433, -240, -75, null]}, "seebeck_coefficient_by_axis_microvolt_per_K": {"a": {"300 K": [-345, -161, -46, null], "600 K": [-436, -244, -90, null], "900 K": [-490, -297, -127, null]}, "c": {"300 K": [-342, -159, -44, null], "600 K": [-432, -240, -84, null], "900 K": [-484, -290, -118, null]}}, "conductivity_over_relaxation_time_1e18_per_ohm_m_s": {"300 K": [0.088, 0.86, 7.5, null], "600 K": [0.083, 0.82, 7.3, null], "900 K": [0.079, 0.77, 7.1, null]}, "conductivity_over_relaxation_time_by_axis_1e18_per_ohm_m_s": {"a": {"300 K": [0.093, 0.92, 8.2, null], "600 K": [0.089, 0.88, 8.0, null], "900 K": [0.085, 0.84, 7.7, null]}, "c": {"300 K": [0.076, 0.74, 6.2, null], "600 K": [0.071, 0.69, 6.0, null], "900 K": [0.066, 0.65, 5.7, null]}}, "undoped_seebeck_coefficient_microvolt_per_K": {"900 K": -555}, "undoped_seebeck_coefficient_with_scattering_by_density_of_states_microvolt_per_K": {"900 K": -643}, "undoped_seebeck_coefficient_by_axis_microvolt_per_K": {"a": {"900 K": -543}, "c": {"900 K": -590}}, "undoped_conductivity_over_relaxation_time_1e18_per_ohm_m_s": {"900 K": 0.0073}, "undoped_conductivity_over_relaxation_time_by_axis_1e18_per_ohm_m_s": {"a": {"900 K": 0.008}, "c": {"900 K": 0.006}}, "undoped_carriers_of_each_sign_per_cm3": {"900 K": 8.6e+16}, "fermi_level_above_the_conduction_band_bottom_eV": {"300 K": [-0.04, 0.04, 0.23, null], "600 K": [-0.13, 0.0, 0.22, null], "900 K": [-0.25, -0.06, 0.2, null]}, "conductivity_mass_in_electron_masses": {"300 K": [0.32, 0.33, 0.37, null], "600 K": [0.34, 0.34, 0.38, null], "900 K": [0.36, 0.36, 0.4, null]}, "seebeck_mass_in_electron_masses": {"300 K": [0.31, 0.31, 0.33, null], "600 K": [0.32, 0.32, 0.33, null], "900 K": [0.33, 0.33, 0.34, null]}, "highest_power_factor_over_relaxation_time_1e10_W_per_m_K2_s": {"300 K": 2.3, "600 K": 6.2, "900 K": 11}, "doping_at_that_power_factor_per_cm3": {"300 K": 1e+19, "600 K": 4e+19, "900 K": 8e+19}, "seebeck_coefficient_at_that_power_factor_microvolt_per_K": {"300 K": -135, "600 K": -133, "900 K": -136}, "gap_of_these_bands_eV": 1.27}, "ground_state": {"method": "r²SCAN", "program": "dft", "energy_above_hull_meV_per_atom": 0, "magnetic_order": "none"}, "notes_on_the_results": {"notes": ["The bands have a gap of 1.27 eV, against a gap of 1.29 eV without spin–orbit coupling.", "Within 0.3 eV of their bottom, the conduction bands have minima at Γ (one valley).", "The undoped values hang on the gap, and the coefficient above all on the assumption that electrons and holes have the same relaxation time. At 900 K they hold only for a perfect crystal, since a real one's defects can outnumber so few carriers. At 900 K the coefficient can be tens of μV/K off, since the sums count no state over 18 kT from the Fermi level. At 300 and 600 K the gap is too wide for the sums to give them.", "A null Seebeck coefficient at one doping is where the Fermi level would lie over 0.5 eV beyond the gap, which wasn't calculated."]}, "run_times": {"this_property": ["r²SCAN+SOC single point with band energies, 2 runs (4 atoms, 196 k-points): 11 s (bands at 66 k-points) and 11 s (bands at 92 k-points) on 4 vCPUs (AMD EPYC).", "r²SCAN+SOC single point with band energies (4 atoms, 196 k-points, bands at 185 k-points): 13 s on 16 vCPUs (Intel Xeon).", "BoltzTraP2, band interpolation and Boltzmann transport (4 atoms, 6 bands, 307 irreducible k-points): 6 s on 4 vCPUs (AMD EPYC).", "BoltzTraP2, band interpolation and search for valleys (4 atoms, 6 bands, 307 irreducible k-points): 4 s on 4 vCPUs (AMD EPYC).", "Together these used 5.6 vCPU-minutes."]}}